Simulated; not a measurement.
{"reaction": "Sb(OSiMe3)3 → Sb(OSiMe3)2 + OSiMe3", "what": "Loss of OSiMe3 from tris(trimethylsiloxo)antimony as a radical, in the gas", "ligands": {"OSiMe3": "trimethylsiloxo"}, "about": "Each species is calculated as one uncharged molecule in vacuum, in its lowest form found, whatever its form in a real solid, liquid or vapour. Molecules are chosen to fill series, and some have never been made.", "series": ["Loss of OSiMe3 from M(OSiMe3)3 as a radical, in the gas", "Loss of X from SbX3 as a radical, in the gas", "Loss of OSiMe3 from Sb(OSiMe3)Z2 as a radical, in the gas"], "method": {"program": "The DFT code, in Gaussian basis sets, with all electrons and scalar relativity (X2C).", "structures": "Shapes, conformers and spins were searched with the learned potential OrbMol-v2. The lowest few of each spin were then relaxed in PBE0-D3(BJ), which also gave the harmonic vibrations. That used x2c-TZVPPall on C and H, and the energies' basis on other atoms.", "energies": "Single points on those structures, each with a search for lower electronic states, in x2c-TZVPPall (quadruple zeta from K on) with added diffuse functions, and with no counterpoise correction. Open shells are unrestricted, and so is a singlet where that lowers it. Each species has the spin that is lowest in ωB97M-V, which is the main method. ωB97M(2) is a double hybrid.", "CCSD(T)": "On restricted Hartree–Fock orbitals, in x2c-TZVPPall, plus MP2's change on going to x2c-QZVPPall with added diffuse functions. Hf to Hg instead have cc-pwCVTZ-PP and cc-pwCVQZ-PP, with core potentials. The valence is correlated, with any shells just under it, and the rest is frozen. It isn't extrapolated to a complete basis.", "thermal_terms": "An ideal gas at 1 bar, of rigid rotors with PBE0-D3(BJ)'s unscaled harmonic vibrations. The entropy of modes under about 100 cm⁻¹ is damped by Grimme's formula. Only one conformer counts, so entropies and free energies of floppy molecules are rough. All the methods share these terms, and the spin–orbit shift.", "charges_and_bond_orders": "Intrinsic charges and spin populations come from the DFT code's own form of intrinsic atomic orbitals, and bond orders are Wiberg–Mayer indices in similar orbitals.", "spin_orbit_coupling": "Its shift is that of self-consistent two-component PBE0, in a triple-zeta basis with spin–orbit core potentials on heavy atoms. A light degenerate radical has its first-order lowering instead, and a free F, Cl or Br atom has its hydride's shift plus that lowering (an atom's from the DFT code's built-in PBE atom)."}, "check_against_measurements": "This reaction counts as unchecked, as the check had too few cases like it. On 36 measured main-group bond enthalpies (nearly all to H, halogens or alkyls, and none of them to Ga or In), ωB97M-V is off by a mean of 10 kJ/mol (3.1%), and passes the marks that were set beforehand.", "check_of_the_search": "Of 139 random reactions that were searched again, with 2.5 times the effort and other random starts, 0 of 263 species and 2 of 32 saddles came out over 4 kJ/mol lower. The largest fall in a barrier was 41 kJ/mol (13%). The reaction enthalpies moved by a mean of 0.1 kJ/mol (0.04%). That leaves out 1 whose repeat hadn't ended.", "products_less_reactants": {"enthalpy_at_298_K_kJ_per_mol": {"ωB97M-V": 400.7, "PBE0-D3(BJ)": 388.4, "r²SCAN-D4": 383.3, "ωB97M(2)": 408.7, "CCSD(T)": 409.7}, "agreement": "The 5 values agree on its sign. They span 26 kJ/mol, or 7% of ωB97M-V's.", "its_parts_kJ_per_mol": {"ωB97M-V electronic energy": 410.7, "spin–orbit shift": -2.1, "PBE0-D3(BJ) zero-point energy": -8.9, "heating to 298 K": 1.1}, "PBE0-D3(BJ)_entropy_at_298_K_J_per_mol_K": 214, "ωB97M-V_Gibbs_energy_at_1_bar_kJ_per_mol": {"298 K": 337, "500 K": 291, "700 K": 246}, "D3(BJ)_dispersion's_part_of_PBE0's_value_kJ_per_mol": 27.6}, "the_broken_bond_in_PBE0-D3(BJ)": {"ligand": "OSiMe3", "distances_Å": {"Sb–O": 1.942}, "bond_order": 0.72, "relaxed_force_constant_N_per_m": 310, "ligand's_intrinsic_charge_e": -0.5, "ligand's_Bader_charge_e": -0.66, "electronic_energy_to_part_the_unrelaxed_fragments_kJ_per_mol": 404, "their_relaxation_afterwards_kJ_per_mol": {"the rest": -3, "the ligand": -4}}, "ceilings_on_the_rate": {"method": "A rough ceiling, as no path was searched: the equilibrium constant, times the rate at which the two products would rejoin if every collision of hard spheres 5 Å across did so, and at most kT/h. A barrier to rejoining, a change of spin or the need to line up makes the real rate lower, perhaps by powers of ten. It's the forward rate alone, in the high-pressure limit, so a small molecule at a reactor's pressure can be far slower, and a surface far faster. The rates aren't checked against measurements, and an error of 10 kJ/mol changes one 8-fold at 300 °C. The methods share their entropies, whose error can be tenfold too, and isn't in the spread.", "200 °C": {"log10_of_the_rate_per_s": {"ωB97M-V": -23.1, "PBE0-D3(BJ)": -21.8, "r²SCAN-D4": -21.2, "ωB97M(2)": -24.0, "CCSD(T)": -24.1}, "spread_across_methods_in_powers_of_ten": 2.9, "in_ωB97M-V": {"set_by": "the products' parting", "ΔH_kJ_per_mol": 399, "log10_of_the_prefactor_of_exp(−ΔH/RT)_per_s": 20.9}}, "300 °C": {"log10_of_the_rate_per_s": {"ωB97M-V": -15.4, "PBE0-D3(BJ)": -14.3, "r²SCAN-D4": -13.8, "ωB97M(2)": -16.1, "CCSD(T)": -16.2}, "spread_across_methods_in_powers_of_ten": 2.4, "in_ωB97M-V": {"set_by": "the products' parting", "ΔH_kJ_per_mol": 398, "log10_of_the_prefactor_of_exp(−ΔH/RT)_per_s": 20.8}}, "400 °C": {"log10_of_the_rate_per_s": {"ωB97M-V": -10.0, "PBE0-D3(BJ)": -9.0, "r²SCAN-D4": -8.6, "ωB97M(2)": -10.6, "CCSD(T)": -10.7}, "spread_across_methods_in_powers_of_ten": 2.1, "in_ωB97M-V": {"set_by": "the products' parting", "ΔH_kJ_per_mol": 396, "log10_of_the_prefactor_of_exp(−ΔH/RT)_per_s": 20.8}}}, "species": [{"species": "Sb(OSiMe3)3", "name": "tris(trimethylsiloxo)antimony", "formula": "C9H27O3SbSi3", "spin": "singlet", "starts_relaxed": {"by the learned potential": 48, "by DFT, until clearly higher": 2}, "in_PBE0-D3(BJ)": {"bonds_to_the_centre": [{"ligand": "OSiMe3", "count": 2, "distances_Å": {"Sb–O": 1.93}, "bond_order": 0.75, "relaxed_force_constant_N_per_m": 334, "ligand's_intrinsic_charge_e": -0.5}, {"ligand": "OSiMe3", "count": 1, "distances_Å": {"Sb–O": 1.942}, "bond_order": 0.72, "relaxed_force_constant_N_per_m": 310, "ligand's_intrinsic_charge_e": -0.5}], "angles_degrees": {"O–Sb–O": [93, 97, 98]}, "centre's_charge_e": {"intrinsic": 1.49, "Bader": 1.97}, "dipole_moment_D": 1.15, "highest_filled_level_eV": -7.52, "orbital_gap_eV": 6.93, "zero_point_energy_kJ_per_mol": 907.7, "entropy_at_298_K_J_per_mol_K": 765, "strongest_harmonic_infrared_bands_[cm⁻¹,km/mol]": [[863, 302], [911, 844], [920, 861], [1001, 322], [1271, 235]], "atoms_Å": "Sb 0.000 0.000 0.000; C -3.650 -0.392 1.988; Si -1.962 -1.020 2.477; C -2.099 -2.717 3.240; C -1.166 0.178 3.672; O -1.002 -1.191 1.141; H -4.307 -0.324 2.859; H -3.569 0.602 1.543; H -4.125 -1.054 1.262; H -2.731 -2.697 4.132; H -2.536 -3.425 2.533; H -1.116 -3.096 3.530; H -0.169 -0.159 3.966; H -1.763 0.280 4.582; H -1.075 1.168 3.219; C -2.652 -2.743 -1.511; Si -2.221 -1.097 -2.280; C -1.969 -1.285 -4.119; C -3.577 0.143 -1.946; O -0.784 -0.546 -1.672; H -3.585 -3.135 -1.923; H -2.764 -2.647 -0.430; H -1.865 -3.477 -1.700; H -2.880 -1.643 -4.605; H -1.171 -2.000 -4.332; H -1.697 -0.331 -4.574; H -3.362 1.098 -2.431; H -4.535 -0.218 -2.330; H -3.687 0.325 -0.876; C -0.234 4.144 1.001; Si -1.312 3.089 -0.102; C -0.773 3.280 -1.883; C -3.104 3.562 0.104; O -1.165 1.512 0.357; H -0.514 4.021 2.050; H -0.328 5.204 0.752; H 0.819 3.871 0.902; H -1.348 2.625 -2.540; H 0.284 3.030 -2.007; H -0.909 4.309 -2.226; H -3.746 2.952 -0.533; H -3.265 4.611 -0.155; H -3.423 3.420 1.139"}}, {"species": "Sb(OSiMe3)2", "name": "bis(trimethylsiloxo)antimony", "formula": "C6H18O2SbSi2", "spin": "doublet", "⟨S²⟩_in_ωB97M-V": 0.754, "starts_relaxed": {"by the learned potential": 32, "by DFT, until clearly higher": 3}, "in_PBE0-D3(BJ)": {"bonds_to_the_centre": [{"ligand": "OSiMe3", "count": 1, "distances_Å": {"Sb–O": 1.937}, "bond_order": 0.83, "relaxed_force_constant_N_per_m": 332, "ligand's_intrinsic_charge_e": -0.47}, {"ligand": "OSiMe3", "count": 1, "distances_Å": {"Sb–O": 1.948}, "bond_order": 0.79, "relaxed_force_constant_N_per_m": 312, "ligand's_intrinsic_charge_e": -0.48}], "angles_degrees": {"O–Sb–O": [97]}, "centre's_charge_e": {"intrinsic": 0.95, "Bader": 1.29}, "centre's_intrinsic_spin_population": 0.89, "dipole_moment_D": 0.86, "highest_filled_level_eV": -5.33, "orbital_gap_eV": 3.05, "zero_point_energy_kJ_per_mol": 603.4, "entropy_at_298_K_J_per_mol_K": 612, "strongest_harmonic_infrared_bands_[cm⁻¹,km/mol]": [[854, 122], [862, 229], [905, 880], [971, 500], [1271, 181]], "atoms_Å": "Sb 0.000 0.000 0.000; C -0.944 1.683 -4.306; Si -1.521 0.600 -2.901; C -3.284 1.019 -2.448; C -1.395 -1.206 -3.361; O -0.525 0.926 -1.618; H 0.089 1.455 -4.575; H -1.565 1.538 -5.193; H -0.994 2.739 -4.029; H -3.364 2.049 -2.095; H -3.644 0.359 -1.656; H -3.947 0.905 -3.309; H -2.026 -1.435 -4.223; H -0.368 -1.476 -3.618; H -1.715 -1.836 -2.529; C -3.516 0.542 1.611; Si -2.895 -1.175 1.211; C -4.213 -2.174 0.349; C -2.352 -2.028 2.782; O -1.613 -1.079 0.172; H -2.738 1.137 2.097; H -3.828 1.072 0.710; H -4.371 0.499 2.290; H -4.534 -1.690 -0.575; H -5.091 -2.298 0.987; H -3.838 -3.168 0.094; H -1.952 -3.022 2.569; H -3.187 -2.143 3.478; H -1.574 -1.454 3.293"}}, {"species": "OSiMe3", "name": "trimethylsiloxyl radical", "formula": "C3H9OSi", "smiles": "C[Si](C)(C)[O]", "spin": "doublet", "⟨S²⟩_in_ωB97M-V": 0.754}], "run_times": ["search over shapes, conformers and spins, with the learned potential OrbMol-v2, 3 runs (14 to 43 atoms): 21 to 727 s each on 4 vCPUs (AMD EPYC).", "PBE0-D3(BJ) relaxations and vibrations, in the DFT code, 2 runs (29 to 43 atoms): 791 to 1,072 s each on 16 vCPUs (AMD EPYC, Intel Xeon).", "single points in four functionals, with PBE0's charges and bond orders, in the DFT code, 2 runs (29 to 43 atoms): 168 to 338 s each on 16 vCPUs (AMD EPYC).", "PBE0-D3(BJ) relaxations and vibrations, in the DFT code (14 atoms): 65 s on 4 vCPUs (AMD EPYC).", "single points in four functionals, with PBE0's charges and bond orders, in the DFT code (14 atoms): 90 s on 4 vCPUs (AMD EPYC).", "PBE0 single points without and with spin–orbit coupling, in the DFT code (43 atoms): 46 s on 16 vCPUs (AMD EPYC).", "CCSD(T) in a triple-zeta basis, and MP2 in a quadruple-zeta one, in the DFT code, 2 runs (29 to 43 atoms): 124 to 197 s each on one H200.", "PBE0 single points without and with spin–orbit coupling, in the DFT code (29 atoms): 202 s on 8 vCPUs (AMD EPYC).", "PBE0 single points without and with spin–orbit coupling, in the DFT code (14 atoms): 49 s on 4 vCPUs (AMD EPYC).", "CCSD(T) in a triple-zeta basis, and MP2 in a quadruple-zeta one, in the DFT code (14 atoms): 172 s on 16 vCPUs (AMD EPYC).", "PBE0-D3(BJ) single points of the two unrelaxed fragments, in the DFT code (29 atoms): 18 s on 16 vCPUs (AMD EPYC)."]}